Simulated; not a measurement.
{"formula": "ZnMn4S8", "space_group": "F-43m", "property": "magnetic ground state among collinear orders", "method": {"name": "r²SCAN", "program": "dft", "known_error": "On metals of V to Ni other than oxides and halides in our tests, it told rightly whether a magnet has a net moment or is an antiferromagnet in 82 of 96, made strong magnets' net moments 14% too large on average, and gave moments to 13 of 22 that have no magnetic order. Its competing phases and elements may have used any of our builds. Put on one zero, their energies agreed within 0.13 meV per atom in nine of ten, but about one magnetic run in fifty ended in another state."}, "notes": ["The moments are spins alone, and a site's is that within a sphere whose radius is about 0.4 of its atom's shortest bond.", "A label such as S1 counts that element's sites, in the structure's order.", "The polarisation is averaged over about 0.1 eV.", "Without a U, r²SCAN can turn an insulating sulfide or selenide with moments into a metal, as r²SCAN did GaV₄S₈ in our tests, though most such metals had no gap in HSE06 either.", "r²SCAN can give a metal moments that are too large, or that the real one lacks, and can choose the wrong order."], "caution": "Some of these results are doubtful; see the notes after them.", "structure": {"cell": {"a": 9.895}, "sites": [["Zn", "4a", 0, 0, 0], ["Mn", "16e", 0.381, 0.381, 0.381], ["S", "16e", 0.1348, 0.1348, 0.1348], ["S", "16e", 0.619, 0.619, 0.619]], "relaxed_in": "r²SCAN", "starting_structure": "a calculated one from the Alexandria database"}, "values": {"magnetic_order": "ferromagnetic", "kind_of_order_is_decided_in_this_method": true, "net_moment_μB_per_formula_unit": 14.0, "magnetisation_T": 0.67, "site_moments_μB": {"Mn": 3.45, "S1": -0.06, "S2": -0.13}, "spin_polarisation_at_fermi_level_percent": 100, "whole_band_gap_of_the_insulating_spin_eV": 1.04, "list_of_orders": [{"order": "parallel spins", "energy_meV_per_magnetic_atom": 0}, {"order": "spins opposed in 2/3 of the Mn–Mn pairs at 3.33 Å, 2/3 at 3.67 Å and 2/3 at 6.06 Å", "energy_meV_per_magnetic_atom": 30}, {"order": "spins opposed in half of the Mn–Mn pairs at 3.33 Å, none at 3.67 Å and half at 6.06 Å", "energy_meV_per_magnetic_atom": 32}, {"order": "spins opposed in 2/3 of the Mn–Mn pairs at 3.33 Å, none at 3.67 Å and 2/3 at 6.06 Å", "energy_meV_per_magnetic_atom": 46}]}, "ground_state": {"method": "r²SCAN", "program": "dft", "energy_above_hull_meV_per_atom": 32}, "notes_on_the_results": {"notes": ["By their coarse meshes of k-points, the list's energies can be several meV off.", "Learned potentials relaxed some other structures of this formula and put them higher, and DFT didn't calculate them, so one may still be lower.", "This is the lowest state found from six collinear starts. The list's distances and energies, per Mn, are from rougher runs with fewer k-points, on the structure relaxed from parallel spins. With the two compared states relaxed and with the full k-points, the best other state lies 19.2 meV per Mn higher. The list leaves out further states, from +88 up.", "The best other state, which lay at +30 meV per Mn in the rougher runs, has relaxed into a structure that differs from the ground state's by a strain of up to 2.4%. A start with parallel spins that is relaxed from there reaches no clearly lower form.", "It is a half-metal, with its gap in the minority spin."]}}